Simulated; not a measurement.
{"formula": "K2TiSi6O15", "space_group": "P-1", "property": "spin–orbit splittings at the band edges", "method": {"name": "r²SCAN with spin–orbit coupling", "program": "dft", "known_error": "In our tests on 11 semiconductors with no atom heavier than tellurium, r²SCAN's split-off energies were typically 5% under the measured ones (in Carrier and Wei, arXiv:cond-mat/0403409), while its gaps are usually too narrow, and its spin splittings have had only one test against measurement (Sakano et al., arXiv:1205.3005)."}, "notes": ["The bands, and so the gap, were made self-consistent with spin–orbit coupling, with no atom moved.", "The crystal has an inversion, which with time reversal keeps every level twofold, so no band's spins are split.", "Coordinates of k are in the reciprocal axes of the conventional cell.", "The remaining notes are on the crystal's structure and ground state.", "In a wide-gap oxide of Ti, V, Nb, Ta, Mo or W, the gap in r²SCAN is typically 0 to 15% below the measured edge of absorption, by our tests."], "structure": {"cell": {"a": 6.917, "b": 7.28, "c": 7.494, "alpha": 99.28, "beta": 105.72, "gamma": 112.92}, "sites": [["K", "2i", 0.288, 0.7152, 0.8166], ["Ti", "1a", 0, 0, 0], ["Si", "2i", 0.1482, 0.8334, 0.3711], ["Si", "2i", 0.3049, 0.1899, 0.7444], ["Si", "2i", 0.3128, 0.495, 0.3124], ["O", "1h", 0.5, 0.5, 0.5], ["O", "2i", 0.116, 0.2613, 0.6453], ["O", "2i", 0.1152, 0.2685, 0.1906], ["O", "2i", 0.1724, 0.9116, 0.1888], ["O", "2i", 0.2053, 0.6394, 0.3917], ["O", "2i", 0.2644, 0.105, 0.9211], ["O", "2i", 0.3036, 0.0124, 0.5803], ["O", "2i", 0.448, 0.6067, 0.1798]], "relaxed_in": "r²SCAN", "starting_structure": "a measured one from the Crystallography Open Database"}, "values": {"r²SCAN_gap_without_the_coupling_eV": 3.89, "r²SCAN_gap_with_the_coupling_eV": 3.89, "valence_top_at": "zone-boundary point k = (−0.5, 0.5, 0.5)", "conduction_bottom_at": "zone-boundary point k = (0, 0.5, −0.5)", "valence_spin_splitting_meV": 0, "valence_spin_splitting_coefficient_α_eV_Å": 0, "conduction_spin_splitting_meV": 0, "conduction_spin_splitting_coefficient_α_eV_Å": 0}, "ground_state": {"method": "r²SCAN", "program": "dft", "energy_above_hull_meV_per_atom": 0, "magnetic_order": "none"}, "notes_on_the_results": {"notes": ["Without the coupling, the conduction edge at the zone-boundary point k = (0, 0.5, −0.5) has three levels within 221 meV. With it, the second pair of levels there lies 126 meV higher than the first, and the third 225 meV higher. The closest fit to one threefold level has a split-off energy of 33 meV. That doesn't count as a value, since unrelated levels can fit so small an energy by chance.", "Without the coupling, the valence edge isn't a threefold level that lies clear of the other bands, so it gets no split-off energy."]}, "run_times": {"this_property": ["r²SCAN+SOC single point with band energies (24 atoms, 36 k-points, with a search for the band edges over many further k-points): 23 s on 16 vCPUs (AMD EPYC)."]}}